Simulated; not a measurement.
{"formula": "FePd2Cu5", "space_group": "Pbam", "property": "electric field gradients and quadrupole couplings", "method": {"name": "r²SCAN", "program": "our DFT code", "known_error": "In our tests on 74 crystals, none a known magnet or with a U, 83 quadrupole couplings lay typically 10% from the measured ones, but small ones can be far off, and in four salts with nearly degenerate d orbitals Fe's Mössbauer splittings were mostly 1.6 to 3 times too large."}, "notes": ["The gradients are for atoms at rest. Vzz is the tensor's principal value of largest size. A coupling is the size of eQVzz/h, for the isotope's tabulated quadrupole moment Q (Stone, IAEA, INDC(NDS)-0833, 2021). A site's number counts its element's sites in the structure's order.", "The gradient at Pd is what is left of large parts that cancel. In our repeats of gradients over 0.3 × 10²¹ V/m² that passed our other checks, our DFT code's and VASP's sizes differed by over a quarter at 3 of 36 sites of Pd and 12 of 55 of Pt.", "The gradients are those of the magnetic state, whose order, uneven filling of the orbitals or slight distortion can give a site a gradient or an asymmetry that the structure's symmetry forbids. Where it makes a site's atoms differ, the largest is given. An NQR line leaves out the hyperfine field of that order, which would split it.", "The remaining notes are on the crystal's structure and ground state.", "r²SCAN puts the magnetic metals Cr, Fe and Co too low in energy beside many of their compounds, so one that has been made can seem unstable, most of all where that element is among its competing phases.", "r²SCAN can give a metal moments that are too large, or that the real one lacks, and can choose the wrong order."], "caution": "Some of these results are doubtful; see the notes after them.", "structure": {"cell": {"a": 5.225, "b": 10.491, "c": 3.662}, "sites": [["Fe", "2a", 0, 0, 0], ["Pd", "4h", 0.2413, 0.1227, 0.5], ["Cu", "2c", 0, 0.5, 0], ["Cu", "4g", 0.0071, 0.7498, 0], ["Cu", "4h", 0.2401, 0.3722, 0.5]], "relaxed_in": "r²SCAN", "starting_structure": "a calculated one from the Alexandria database"}, "values": {"sites": {"Fe": {"Vzz_1e21_V_per_m2": 3.52, "asymmetry": 0.02}, "Pd": {"Vzz_1e21_V_per_m2": -1.4, "asymmetry": 0.54, "isotope": "105Pd", "quadrupole_coupling_size_MHz": 22.3, "highest_NQR_line_MHz": 6.36}, "Cu1": {"Vzz_1e21_V_per_m2": 3.01, "asymmetry": 0.2, "Vzz_axis": "at 48° to its shortest bond (to Cu)", "isotope": "63Cu", "quadrupole_coupling_size_MHz": 16.0, "highest_NQR_line_MHz": 8.07}, "Cu2": {"Vzz_1e21_V_per_m2": 2.7, "asymmetry": 0.1, "Vzz_axis": "at 46° to its shortest bond (to Cu)", "isotope": "63Cu", "quadrupole_coupling_size_MHz": 14.4, "highest_NQR_line_MHz": 7.2}, "Cu3": {"Vzz_1e21_V_per_m2": 2.71, "asymmetry": 0.3, "Vzz_axis": "along c", "isotope": "63Cu", "quadrupole_coupling_size_MHz": 14.4, "highest_NQR_line_MHz": 7.32}}}, "ground_state": {"method": "r²SCAN", "program": "our DFT code", "energy_above_hull_meV_per_atom": 38, "magnetic_order": "ferromagnetic"}, "notes_on_the_results": {"notes": ["By Löwdin's projections, Cu1's d orbitals hold 9.78 electrons, and dxy + dx²−y² − (dxz + dyz)/2 − dz² is +0.02, with z along the axis of Vzz; Cu2's d orbitals hold 9.79 electrons, and dxy + dx²−y² − (dxz + dyz)/2 − dz² is 0.00, with z along the axis of Vzz; Cu3's d orbitals hold 9.77 electrons, and dxy + dx²−y² − (dxz + dyz)/2 − dz² is 0.00, with z along the axis of Vzz. These counts move charge from anions to cations, so they compare only between sites with like neighbours, and to about 0.03 electron. A positive imbalance makes Vzz more positive, but uneven p orbitals, which aren't counted, often outweigh it.", "At Fe and Pd, a coarser mesh of k-points may change the gradient by up to a quarter, or by 0.04 × 10²¹ V/m² where it is small."]}, "run_times": {"this_property": ["Our DFT code, r²SCAN single point with electric field gradients, 2 runs (16 atoms, spin-polarised): 1.7 min (420 k-points) and 4.1 min (936 k-points) on 16 vCPUs (Intel Xeon).", "Our DFT code, r²SCAN single point (16 atoms, 448 k-points, spin-polarised): 3.3 min on 16 vCPUs (Intel Xeon).", "Together these used 2.4 vCPU-hours."]}}